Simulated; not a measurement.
{"formula": "BaB4O7", "space_group": "Pnma", "property": "surface energy and band edges", "of": {"face": "(0 0 1)", "termination": "4 O, with BaB4O3 at 0.39 Å beneath it as cut"}, "method": {"name": "r²SCAN on a slab, with HSE06 for the band edges that are marked so", "program": "dft", "known_error": "In our tests on ten faces, ionisation energies were on average 0.4 eV off in HSE06 and 0.8 in r²SCAN, and up to 1.1 and 1.7 too low (MgO), and seven faces' affinities 0.3 and 0.4 eV off on average, and up to 0.9 and 1.2; the surface energy is untested."}, "notes": ["The band edges are the crystal's own, and leave out the face's states in the gap.", "The cut breaks 16.1 Ba–O (2.70 to 3.12 Å) and 8.1 B–O (1.46 to 1.58 Å) bonds per nm², for the two new faces together.", "The slab is bare and stoichiometric. A learned potential (PET-OMat) chose its cut and starting positions, from which r²SCAN relaxed it, with its middle held. A reconstruction may have been missed.", "The remaining notes are on the crystal's structure and ground state.", "The measured crystal that matches it was made under high pressure, and may be only metastable at normal pressure.", "The gap in r²SCAN is typically 20 to 30% too narrow, by our tests."], "caution": "Some of these results are doubtful; see the notes after them.", "values": {"surface_energy_J_per_m2": 0.81, "ionisation_energy_eV": 6.95, "electron_affinity_eV": -0.25, "ionisation_energy_hse06_eV": 7.81, "electron_affinity_hse06_eV": -0.58, "gap_at_face_eV": 5.33, "filled_surface_states_above_valence_top_eV": 0.6, "empty_surface_states_below_conduction_bottom_eV": 1.27, "tensile_surface_stress_averaged_over_directions_N_per_m": 2.6, "outer_atoms_move_out_from_slab_middle_A": {"O": {"least": 0.12, "greatest": 0.41}}}, "structure": {"cell": {"a": 9.014, "b": 10.997, "c": 4.306}, "sites": [["Ba", "4c", 0.1473, 0.25, 0.2297], ["B", "8d", 0.0894, 0.6264, 0.2062], ["B", "8d", 0.1578, 0.0005, 0.7216], ["O", "4c", 0.3665, 0.25, 0.7861], ["O", "8d", 0.0634, 0.1045, 0.7041], ["O", "8d", 0.1089, 0.6059, 0.8748], ["O", "8d", 0.1957, 0.538, 0.3777]], "relaxed_in": "r²SCAN", "starting_structure": "a measured one from the Crystallography Open Database", "slab": {"atoms": 240, "thickness_A": 21.5, "surface_cell": {"a": 9.01, "b": 11.0, "gamma": 90.0}}}, "ground_state": {"method": "r²SCAN", "program": "dft", "energy_above_hull_meV_per_atom": 0, "magnetic_order": "none"}, "notes_on_the_results": {"notes": ["The lowest of the face's empty states lies only 1.02 eV under the vacuum level, and so may reach well outside the face.", "The face's states suggest that broken B–O bonds are left dangling, and a face that rebonds can have a far lower energy and other band edges.", "The gap is wider than any in our tests, so the band edges may be off by more than in those.", "Another cut of this face gives 0.82 J/m²."]}, "run_times": {"this_property": ["The learned potential PET-OMat, first guess at the structure, which DFT may not use (48 atoms): 16 s on 4 vCPUs (Intel Xeon).", "The learned potential PET-OMat, screening and relaxations of candidate slabs, 5 runs: from 14 s (at most 128 atoms) to 30 min (at most 200 atoms, 9 faces) on 16 vCPUs (AMD EPYC), summing to 52 min.", "r²SCAN relaxation in a fixed cell, 8 runs (cell with vacuum): from 48 s (96 atoms, 8 k-points, 7 steps) to 2.2 min (240 atoms, 4 k-points, 9 steps) on 16 vCPUs (AMD EPYC), summing to 11 min.", "r²SCAN single point, 13 runs: from 13 s (48 atoms, 42 k-points) to 2.0 min (240 atoms, 6 k-points, cell with vacuum) on 16 vCPUs (AMD EPYC), summing to 11 min.", "r²SCAN single point, 2 runs (48 atoms): 21 s (30 k-points) and 26 s (36 k-points) on 4 vCPUs (AMD EPYC).", "r²SCAN single point with band energies, 4 runs (cell with vacuum): from 94 s (144 atoms, 10 k-points, bands at 21 k-points) to 4.9 min (240 atoms, 6 k-points, bands at 12 k-points) on 16 vCPUs (AMD EPYC), summing to 12 min.", "r²SCAN single point with band energies, 2 runs (48 atoms, bands at 1 k-point): 16 s (12 k-points) and 17 s (20 k-points) on 4 vCPUs (AMD EPYC).", "HSE06 single point with band energies (48 atoms, 12 k-points, bands at 2 k-points): 34 s on 16 vCPUs (AMD EPYC).", "HSE06 single point, 4 runs (cell with vacuum): from 96 s (96 atoms, 6 k-points) to 3.7 min (144 atoms, 4 k-points) on 16 vCPUs (AMD EPYC), summing to 12 min.", "Together these used 27 vCPU-hours.", "These runs were for 4 cuts of its faces together."]}}